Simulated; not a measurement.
{"conductor": "TaN (WC type)", "space_group": "P-6m2 (187)", "shape": "a free-standing (0001) film with both faces ending in Ta", "atoms_in_the_bare_cut's_repeat": "Ta5N4", "cover_on_the_upper_face": "F", "nominal_thickness_nm_at_r²SCAN's_lattice": 1.3, "series": ["The (0001) films of TaN (WC type) with both faces ending in Ta, with F on the upper face", "Covers on the 1.30 nm (0001) film of TaN (WC type) with both faces ending in Ta"], "about": "The ballistic conductance counts the channels that are open along the current, with the atoms at rest. It's the most that this perfect periodic structure could pass, with ideal contacts, and isn't a resistivity: a real line conducts far less once it's longer than a mean free path, and roughness can scatter its surface's states most.", "method": "Plane-wave PAW DFT in VASP, in r²SCAN, PBEsol, RPBE and PBEsol+SOC, at 450 eV, with the datasets N, F and Ta_pv, about 13 Å of vacuum and no dipole correction. The structure is r²SCAN's, and in PBEsol and RPBE it's scaled evenly to that method's own bulk volume, without being relaxed again. PBEsol+SOC adds spin–orbit coupling to PBEsol's converged potential, without further self-consistency. The self-consistent run, which gives the work function, has a Gaussian smearing of 0.06 eV, and k-points that span 60 Å or more. In its fixed potential we took the bands and their slopes at 240 k-points in r²SCAN. Our own script then continued each level linearly across its cell of that mesh, found the chemical potential at 300 K, and averaged the number of open channels over the electrons' energies. The bulk's values are calculated likewise, along the same direction. The nominal thickness is that of a layer that holds the conductor's atoms at the bulk's mean volume for an atom. The adsorption energy is over the bare film and half of a molecule of F2, at 0 K and with no zero-point energy, so a negative one binds. 1 fΩ m² is 10⁻¹⁵ Ω m², and one quantum is 77.5 µS.", "structure_found_by": "It's a flat cut through the crystal. It keeps r²SCAN's bulk lattice along its plane, in the shortest repeat. PBEsol relaxed all its atoms, both as cut and from a shaken start with no symmetry. The shaken one ended no lower, to within 5 meV, so r²SCAN then relaxed the other. Longer repeats and other packings weren't searched, so it needn't be the lowest form, and a real film might reconstruct or break up. One F atom in each 2 of those repeats was then set on the upper face at 6 places in turn, and the whole film was shaken and relaxed in PBEsol. Those ended up to 0.91 eV apart, and r²SCAN relaxed the lowest, in any symmetry that it nearly had and that cost it no energy. Other coverages, other orders and starts beneath the face weren't tried. The cover has one atom in every 2 repeats of the bare film, or 6.7 per nm². It's perfectly ordered, so it changes the bands but scatters nothing. Its atoms lie 2.9 Å apart, in rows that are 5.1 Å apart and run at 60° to [11-20] and 30° to [1-100]. r²SCAN's relaxation has 0.1 eV of smearing, and k-points that span 40 Å or more. With those it also tried a start with parallel moments and one with mixed signs. Moments lowered it, but were all under 0.1 μB once it had relaxed again, so the final runs start with no spin. r²SCAN was also searched again with its final run's settings, from parallel and mixed moments, and the lowest settled state is taken if it's over 3 meV lower, in that method alone and with no further relaxation. Another magnetic order may be lower still. The bare film, with which it's compared, is magnetic.", "tests": "Our sums gave free electrons' exact conductance within 1% in one, two and three dimensions, but they can miscount at a node or a small gap, usually upwards, unless the mesh there is very fine. Several metals' bulk conductances are within about 1% of those that a second code, our DFT code, gave by another method, and CoSi's and CuAl2's within 3%. A finer mesh moved most tested bulks' by at most about 1%. In seven films, of Cu, Ru, Mo, NiAl, MoP, CoSi and NbAs, a cutoff of 600 eV, 5 Å more vacuum, denser k-points or a finer mesh for the bands moved r²SCAN's conductance by at most 1.1%, its excess energy by 0.4% and its work function by 0.03 eV (0.7%). ", "lab_check": "The conductance hasn't been checked against measurements. The work functions missed our check, on 24 clean faces of ten elements, in films of 1.5 nm or more, against Derry, Kern and Worth's recommended values (as arXiv:1902.07811 quotes them). On average r²SCAN's were 0.28 eV (5.9%) off, PBEsol's 0.20 eV (4.2%) and RPBE's 0.41 eV (8.7%), mostly too low, where our mark was 5%. Their changes between faces were 38 to 43% off, against a mark of 35%, though about 89% had the right sign.", "doubts": ["Some of these results are doubtful; see the notes after them."], "results": {"r²SCAN": {"ballistic_conductance_along": {"[11-20]": {"in_quanta_of_2e2_over_h_per_nm_of_width": 4.56, "per_area_of_the_cross_section_per_fOhm_m2": 0.272, "the_bulk's_per_fOhm_m2": 0.0358, "over_the_bulk's": 7.6, "over_the_bare_film's": 0.708, "quanta_with_the_chemical_potential_shifted_by_eV": {"-0.2": 5.87, "-0.1": 5.09, "+0.1": 3.71, "+0.2": 3.24}, "percent_in_the_up_spin": 30, "conductivity_over_the_bulk's_if_all_states_had_one_lifetime": 6.44}, "[1-100]": {"in_quanta_of_2e2_over_h_per_nm_of_width": 4.54, "per_area_of_the_cross_section_per_fOhm_m2": 0.271, "the_bulk's_per_fOhm_m2": 0.0358, "over_the_bulk's": 7.57, "over_the_bare_film's": 0.725, "quanta_with_the_chemical_potential_shifted_by_eV": {"-0.2": 5.95, "-0.1": 5.08, "+0.1": 3.72, "+0.2": 3.23}, "percent_in_the_up_spin": 31, "conductivity_over_the_bulk's_if_all_states_had_one_lifetime": 6.64}}, "density_of_states_at_the_chemical_potential_per_eV_and_atom_of_the_conductor": 0.212, "the_bulk's_density_of_states": 0.0277, "mean_of_the_two_faces'_work_functions_eV": 4.81, "adsorption_energy_eV_per_atom": -5.21, "moments_in_the_atoms'_spheres_muB": {"least": 0.0, "most": 0.17, "sum": 0.34}, "another_state_of_the_spins": {"from": "the relaxation's own state, so the values above are from larger starting moments", "the_cell's_energy_over_the_state_above_eV": 0.005, "moments_muB": "none", "conductance_per_area_per_fOhm_m2": {"[11-20]": 0.308, "[1-100]": 0.311}}}, "PBEsol": {"lengths_scaled_by": 0.9952, "ballistic_conductance_along": {"[11-20]": {"in_quanta_of_2e2_over_h_per_nm_of_width": 5.3, "per_area_of_the_cross_section_per_fOhm_m2": 0.317, "the_bulk's_per_fOhm_m2": 0.0464, "over_the_bulk's": 6.84, "over_the_bare_film's": 0.616, "quanta_with_the_chemical_potential_shifted_by_eV": {"-0.2": 6.59, "-0.1": 6.0, "+0.1": 4.71, "+0.2": 3.99}, "conductivity_over_the_bulk's_if_all_states_had_one_lifetime": 6.05}, "[1-100]": {"in_quanta_of_2e2_over_h_per_nm_of_width": 5.35, "per_area_of_the_cross_section_per_fOhm_m2": 0.321, "the_bulk's_per_fOhm_m2": 0.0464, "over_the_bulk's": 6.92, "over_the_bare_film's": 0.626, "quanta_with_the_chemical_potential_shifted_by_eV": {"-0.2": 6.54, "-0.1": 6.01, "+0.1": 4.77, "+0.2": 4.01}, "conductivity_over_the_bulk's_if_all_states_had_one_lifetime": 6.22}}, "density_of_states_at_the_chemical_potential_per_eV_and_atom_of_the_conductor": 0.205, "the_bulk's_density_of_states": 0.0345, "mean_of_the_two_faces'_work_functions_eV": 4.79, "adsorption_energy_eV_per_atom": -4.9}, "RPBE": {"lengths_scaled_by": 1.0087, "ballistic_conductance_along": {"[11-20]": {"in_quanta_of_2e2_over_h_per_nm_of_width": 5.17, "per_area_of_the_cross_section_per_fOhm_m2": 0.306, "the_bulk's_per_fOhm_m2": 0.0413, "over_the_bulk's": 7.4, "over_the_bare_film's": 0.601, "quanta_with_the_chemical_potential_shifted_by_eV": {"-0.2": 6.84, "-0.1": 6.01, "+0.1": 4.46, "+0.2": 3.56}, "conductivity_over_the_bulk's_if_all_states_had_one_lifetime": 6.14}, "[1-100]": {"in_quanta_of_2e2_over_h_per_nm_of_width": 5.22, "per_area_of_the_cross_section_per_fOhm_m2": 0.309, "the_bulk's_per_fOhm_m2": 0.0413, "over_the_bulk's": 7.47, "over_the_bare_film's": 0.61, "quanta_with_the_chemical_potential_shifted_by_eV": {"-0.2": 6.86, "-0.1": 6.03, "+0.1": 4.52, "+0.2": 3.58}, "conductivity_over_the_bulk's_if_all_states_had_one_lifetime": 6.32}}, "density_of_states_at_the_chemical_potential_per_eV_and_atom_of_the_conductor": 0.233, "the_bulk's_density_of_states": 0.034, "mean_of_the_two_faces'_work_functions_eV": 4.62, "adsorption_energy_eV_per_atom": -4.5}, "PBEsol+SOC": {"lengths_scaled_by": 0.9952, "ballistic_conductance_along": {"[11-20]": {"in_quanta_of_2e2_over_h_per_nm_of_width": 4.62, "per_area_of_the_cross_section_per_fOhm_m2": 0.277, "the_bulk's_per_fOhm_m2": 0.019, "over_the_bulk's": 14.6, "over_the_bare_film's": 0.564, "quanta_with_the_chemical_potential_shifted_by_eV": {"-0.2": 5.83, "-0.1": 5.29, "+0.1": 4.26, "+0.2": 3.64}, "conductivity_over_the_bulk's_if_all_states_had_one_lifetime": 13.5}, "[1-100]": {"in_quanta_of_2e2_over_h_per_nm_of_width": 4.67, "per_area_of_the_cross_section_per_fOhm_m2": 0.28, "the_bulk's_per_fOhm_m2": 0.019, "over_the_bulk's": 14.8, "over_the_bare_film's": 0.577, "quanta_with_the_chemical_potential_shifted_by_eV": {"-0.2": 5.89, "-0.1": 5.33, "+0.1": 4.33, "+0.2": 3.69}, "conductivity_over_the_bulk's_if_all_states_had_one_lifetime": 14.0}}, "density_of_states_at_the_chemical_potential_per_eV_and_atom_of_the_conductor": 0.205, "the_bulk's_density_of_states": 0.0251}}, "agreement_on_the_conductance_per_area": {"[11-20]": {"range_across_methods_as_percent_of_their_mean": 16, "it_is": "above the bulk's in every method"}, "[1-100]": {"range_across_methods_as_percent_of_their_mean": 17, "it_is": "above the bulk's in every method"}}, "inside_the_film": {"about": "In r²SCAN. The shares of the conductance along [11-20] weigh each state by its projections on the atoms' spheres, which favour d orbitals.", "layers": 9, "spacings_of_the_top_layers_in_the_bulk_and_here_A": [[1.443, 1.426], [1.443, 1.451], [1.443, 1.437]], "the_cover": {"atoms_per_nm2": 6.7, "height_over_the_conductor's_highest_atom_A": 1.36, "bonds_within_1.25_times_its_shortest_A": {"Ta": [2.19, 2.2, 2.2]}, "percent_of_the_conductance": 0.6}, "percent_of_the_conductance_by_layer_from_the_top": [["Ta2", 14.1], ["N2", 0.9], ["Ta2", 4.2], ["N2", 0.1], ["Ta2", 3.6], ["N2", 0.2], ["Ta2", 6.1], ["N2", 2.7], ["Ta2", 67.3]]}, "structure_in_r²SCAN": {"repeat_A": [[4.4058, 2.5437, 0.0], [-1.4686, 2.5437, 0.0]], "currents'_directions": {"[11-20]": [1.0, 0.0, 0.0], "[1-100]": [0.0, -1.0, 0.0]}, "atoms_A": [["Ta", 0.014, 0.016, 7.468], ["N", 2.951, 1.712, 8.942], ["Ta", 0.014, 0.016, 10.353], ["N", 2.951, 1.712, 11.812], ["Ta", 0.014, 0.016, 13.249], ["N", 2.951, 1.712, 14.708], ["Ta", 0.014, 0.016, 16.143], ["N", 2.945, 1.708, 17.605], ["Ta", 0.041, 0.031, 19.015], ["Ta", 1.483, 2.56, 7.468], ["N", 4.42, 4.255, 8.942], ["Ta", 1.483, 2.56, 10.354], ["N", 4.42, 4.255, 11.812], ["Ta", 1.482, 2.559, 13.249], ["N", 4.419, 4.255, 14.703], ["Ta", 1.482, 2.559, 16.142], ["N", 4.427, 4.259, 17.582], ["Ta", 1.445, 2.538, 19.024], ["F", 2.966, 1.72, 20.389]]}, "notes_on_the_results": {"doubts": ["It has moments in r²SCAN, unlike the bulk in these runs. r²SCAN tends to overestimate a metal's moments, so they may be too large or spurious.", "Only r²SCAN's values are of a state with spin, as the other methods' final runs have none, which is part of their spread.", "In r²SCAN its moments gain under 5 meV, and weren't checked on denser k-points, so the state with no spin may be as low.", "In r²SCAN two starts ended in different states of the spins. ", "Of the bare film. The methods differ by over half on the largest moment, which is part of their spread."]}, "run_times": ["r²SCAN relaxation of a bulk crystal, in VASP, 4 runs (1 to 2 atoms): 11 to 44 s each on 16 vCPUs (AMD EPYC, Intel Xeon).", "r²SCAN bands of a bulk crystal, in VASP (2 atoms): 494 s on 16 vCPUs (AMD EPYC).", "PBEsol relaxation of a bulk crystal, in VASP, 4 runs (1 to 2 atoms): 5 to 15 s each on 16 vCPUs (AMD EPYC, Intel Xeon).", "PBEsol bands of a bulk crystal, in VASP (2 atoms): 133 s on 16 vCPUs (Intel Xeon).", "RPBE relaxation of a bulk crystal, in VASP, 4 runs (1 to 2 atoms): 8 to 30 s each on 16 vCPUs (AMD EPYC).", "RPBE bands of a bulk crystal, in VASP (2 atoms): 160 s on 16 vCPUs (AMD EPYC).", "PBEsol bands with spin–orbit coupling of a bulk crystal, in VASP (2 atoms): 772 s on 16 vCPUs (AMD EPYC).", "PBEsol relaxation of a film, in VASP, 9 runs (9 to 19 atoms): 91 to 3,519 s each on 16 vCPUs (AMD EPYC, Intel Xeon).", "r²SCAN relaxation of a film, in VASP, 4 runs (9 to 19 atoms): 211 to 1,360 s each on 16 vCPUs (AMD EPYC, Intel Xeon).", "r²SCAN single point of a film, in VASP, 13 runs (9 to 19 atoms): 148 to 6,213 s each on 16 vCPUs (AMD EPYC, Intel Xeon).", "r²SCAN bands of a film, in VASP, 4 runs (9 to 19 atoms): 982 to 16,975 s each on 16 vCPUs (AMD EPYC, Intel Xeon).", "r²SCAN single point of a bulk crystal, in VASP, 2 runs (1 to 2 atoms): 32 to 65 s each on 16 vCPUs (Intel Xeon).", "PBEsol bands of a film, in VASP, 2 runs (9 to 19 atoms): 888 to 3,000 s each on 16 vCPUs (AMD EPYC).", "PBEsol single point of a film, in VASP, 3 runs (9 atoms): 133 to 416 s each on 16 vCPUs (AMD EPYC, Intel Xeon).", "PBEsol single point of a bulk crystal, in VASP, 2 runs (1 to 2 atoms): 11 to 13 s each on 16 vCPUs (AMD EPYC).", "RPBE bands of a film, in VASP, 2 runs (9 to 19 atoms): 416 to 4,235 s each on 16 vCPUs (AMD EPYC).", "RPBE single point of a film, in VASP, 3 runs (9 atoms): 296 to 435 s each on 16 vCPUs (AMD EPYC).", "RPBE single point of a bulk crystal, in VASP, 2 runs (1 to 2 atoms): 8 to 24 s each on 16 vCPUs (AMD EPYC).", "PBEsol bands with spin–orbit coupling of a film, in VASP, 2 runs (9 to 19 atoms): 686 to 18,174 s each on 16 vCPUs (Intel Xeon).", "r²SCAN relaxation of a molecule, in VASP, 2 runs (2 atoms): 22 to 31 s each on 16 vCPUs (AMD EPYC).", "r²SCAN single point of a molecule, in VASP (2 atoms): 42 s on 16 vCPUs (AMD EPYC).", "PBEsol relaxation of a molecule, in VASP, 2 runs (2 atoms): 6 to 47 s each on 16 vCPUs (AMD EPYC).", "PBEsol single point of a molecule, in VASP (2 atoms): 12 s on 16 vCPUs (AMD EPYC).", "RPBE relaxation of a molecule, in VASP, 2 runs (2 atoms): 8 to 17 s each on 16 vCPUs (AMD EPYC).", "RPBE single point of a molecule, in VASP (2 atoms): 12 s on 16 vCPUs (AMD EPYC)."]}